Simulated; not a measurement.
{"formula": "Rh2NiSn", "space_group": "Fm-3m", "property": "band gap", "method": {"name": "HSE06, without phonons or spin–orbit coupling", "program": "dft", "known_error": "In our tests HSE06 closed several narrow gaps, of up to 0.3 eV, and an optical one of 0.75 eV. A zero can also be false where the real crystal has a lower symmetry."}, "notes": ["The remaining notes are on the crystal's structure and ground state.", "A real form can lie above another if it is made at high pressure or temperature. DFT can also misrank two forms, as r²SCAN puts rutile above anatase, and hcp Co above bcc.", "r²SCAN can give a metal moments that are too large, or that the real one lacks, and can choose the wrong order."], "caution": "The crystal's structure or ground state is in some doubt; see the notes after the results.", "values": {"band_gap_eV": 0.0}, "structure": {"cell": {"a": 6.14}, "sites": [["Rh", "8c", 0.25, 0.25, 0.25], ["Ni", "4a", 0, 0, 0], ["Sn", "4b", 0.5, 0.5, 0.5]], "relaxed_in": "r²SCAN", "starting_structure": "a measured one from the Crystallography Open Database"}, "ground_state": {"method": "r²SCAN", "program": "dft", "energy_above_hull_meV_per_atom": 20, "band_gap_eV": 0.0, "band_gap_with_spin_orbit_eV": 0.0, "magnetic_order": "ferromagnetic", "kind_of_order_is_decided_in_this_method": false}, "notes_on_the_results": {"notes": ["Neither spin has a gap at the Fermi level in HSE06.", "The remaining notes are on the crystal's structure and ground state.", "The crystal lies 20 meV per atom above another structure of this formula, one built by analogy with a form of Rh₂FeSn, in space group I4/mmm.", "The magnetic order is undecided, since the lowest states are too close to rank with confidence."]}, "run_times": {"this_property": ["HSE06 single point with band energies (4 atoms, 6×6×6 k-mesh, bands at 9 k-points, spin-polarised): 76 s on 16 vCPUs (AMD EPYC).", "HSE06 single point (4 atoms, 6×6×6 k-mesh, spin-polarised): 20 s on 16 vCPUs (AMD EPYC).", "Together these used 26 vCPU-minutes."]}}